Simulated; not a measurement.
{"material": "amorphous Ge₃₅Ga₇Se₅₈", "family": "infrared chalcogenide glasses", "design": {"base": "Se", "second": "Ga", "second_percent": 7, "third": "Ge", "third_percent": 35, "fourth": null, "fourth_percent": 0}, "nominal_atomic_percent": {"Ga": 7.0, "Ge": 35.0, "Se": 58.0}, "method": "One cell of this glass, which learned potentials quenched from the melt and DFT then relaxed. One cell's values scatter about the glass's. The melts were cooled under a load, which was chosen to bring six trial glasses near their measured densities. So fast a quench leaves more disorder than a real glass has, and the composition may really crystallise or unmix. VASP then calculated the cells in r²SCAN+rVV10 at one k-point, without spin. A cell counts as relaxed if no force is over 0.15 eV/Å. A learned potential proposes how the ions follow a strain or a field, and directions in which it slides are pinned. That can leave one cell's modulus a fifth too high. The moduli are Voigt's averages, an upper bound. Neighbours are counted within 0.4 Å of the sum of their covalent radii but not across four-membered rings, and their means are over the atoms. The mean bond length averages each kind of bond's median. The formation energy is from the elements' crystals and molecules, whose runs had their own cutoff and k-meshes, with no correction. The electrons' responses are plain r²SCAN's. The spectrum is of independent electrons on a finer mesh, with the empty bands raised by HSE06's shift. Tauc's line is fitted where α is 100,000 to 400,000 per cm. The index is at 1550 nm, from that spectrum alone. The index leaves out the defects' absorption, below the Tauc gap or under 0.25 eV in r²SCAN. A nearly gapless cell's index can be a fifth from the others'.", "check_against_measurements": {"summary": "Against measurements on chalcogenide films and glasses, this method's mean error, and its root-mean-square error in a change, were: density 3% low and 4% (32 cases, and 1 with no value); Young's modulus 14% low and 20% (32 cases); index 7% high and 11% (18 cases); dielectric constant κ 4% high and 24% (8 cases, and 2 with no value); Tauc gap 22% low and 29% (27 cases). Over amorphous materials of all sorts, they were 1% high and 2% for 50 bond lengths, and 1% high and 13% for 53 coordination numbers. Between like materials the Tauc gap did no better than predicting no change. There were too few cases to judge dielectric constant κ. No formation energy or thermal conductivity was compared.", "properties": {"density": {"bar": "met", "least_change_taken_as_resolved": "10%"}, "Young's modulus": {"bar": "missed, with an error in a change of 20%, against a bar of 13% and 44% for predicting no change", "least_change_taken_as_resolved": "22%"}, "refractive index": {"bar": "missed, with an error in a change of 11%, against a bar of 3.5% and 22% for predicting no change", "least_change_taken_as_resolved": "13%"}, "mean bond length": {"bar": "missed, with an error in a change of 2.7% among films, against a bar of 2% and 22% for predicting no change", "least_change_taken_as_resolved": "4%"}, "mean coordination number": {"bar": "missed, with an error in a change of 13% (15% among films), against a bar of 10% and 69% for predicting no change", "least_change_taken_as_resolved": "17%"}}, "failed": {"Tauc gap, between like materials": "an error in a change of 29%, against a bar of 9% and 24% for predicting no change"}}, "atoms_in_the_cell": {"Ga": 6, "Ge": 35, "Se": 58}, "density_g_per_cm3": 4.617, "youngs_modulus_gpa": 28.711, "mean_coordination": 2.828, "mean_bond_length_angstrom": 2.421, "formation_energy_ev_per_atom": -0.236, "bulk_modulus_gpa": 20.85, "shear_modulus_gpa": 11.299, "failures": [], "structure_from_the_learned_potential": {"cubic_cell_side_angstrom": 13.786, "positions_angstrom": {"Ga": [[12.936, 5.256, 4.475], [0.767, 8.243, 12.728], [1.12, 8.695, 7.782], [1.133, 2.673, 6.253], [9.554, 0.986, 9.842], [5.459, 11.725, 6.385]], "Ge": [[3.966, 7.389, 13.095], [11.579, 9.664, 9.199], [8.152, 0.522, 6.03], [1.866, 12.764, 7.073], [3.224, 12.048, 9.055], [3.751, 8.958, 10.597], [3.206, 12.689, 11.424], [5.567, 5.999, 11.679], [4.22, 12.876, 0.947], [10.685, 12.213, 7.476], [1.068, 10.566, 1.364], [4.447, 7.442, 8.685], [4.517, 0.822, 11.88], [7.861, 6.974, 2.352], [1.67, 6.689, 1.775], [10.662, 2.811, 5.033], [7.156, 10.945, 2.908], [7.857, 8.282, 13.285], [9.23, 5.213, 5.482], [9.671, 11.304, 11.843], [1.634, 1.577, 10.093], [2.41, 8.095, 4.864], [7.461, 2.595, 12.083], [0.53, 4.808, 12.75], [12.426, 2.558, 1.202], [6.137, 4.498, 4.303], [12.012, 3.601, 9.795], [0.706, 11.858, 4.887], [12.407, 1.021, 4.416], [9.551, 13.524, 1.568], [11.204, 7.329, 7.017], [4.653, 1.791, 5.92], [11.086, 2.798, 12.926], [11.024, 10.349, 0.936], [6.004, 8.082, 5.332]], "Se": [[0.627, 0.879, 7.967], [1.441, 5.617, 3.872], [12.919, 10.432, 2.628], [1.026, 13.681, 11.663], [7.633, 7.157, 11.23], [6.243, 13.128, 2.167], [6.526, 8.001, 7.588], [8.928, 12.414, 9.86], [6.794, 0.331, 11.938], [7.095, 4.492, 6.399], [10.141, 1.06, 7.428], [10.059, 9.404, 7.373], [3.299, 3.429, 6.907], [10.716, 9.198, 11.348], [4.744, 6.463, 4.132], [8.752, 1.483, 3.969], [7.714, 4.642, 2.551], [4.162, 11.206, 13.014], [1.81, 10.117, 9.577], [8.235, 8.078, 4.462], [11.084, 12.561, 13.27], [11.44, 4.103, 2.848], [9.634, 7.351, 0.835], [4.949, 5.269, 9.512], [5.79, 3.985, 12.954], [0.82, 2.971, 0.653], [2.532, 6.839, 7.265], [12.916, 7.622, 8.816], [2.069, 7.066, 11.163], [0.351, 9.469, 5.684], [13.14, 4.201, 6.604], [7.776, 10.659, 13.141], [2.638, 8.867, 2.079], [0.454, 10.532, 12.853], [6.419, 1.312, 7.441], [5.42, 11.35, 8.72], [8.994, 2.614, 0.112], [9.926, 5.597, 7.844], [12.155, 0.338, 2.063], [12.162, 12.604, 5.356], [4.674, 10.008, 4.83], [8.42, 3.089, 10.015], [6.089, 8.025, 1.112], [0.957, 1.484, 4.207], [5.036, 2.496, 3.695], [11.683, 1.314, 11.067], [3.193, 5.376, 0.578], [13.396, 6.977, 0.64], [11.69, 7.288, 4.715], [3.943, 2.101, 9.983], [3.764, 13.354, 5.513], [11.641, 4.897, 12.011], [12.637, 11.729, 9.001], [3.914, 1.375, 0.309], [0.73, 3.736, 10.145], [2.18, 12.512, 2.161], [7.728, 11.963, 5.605], [9.715, 11.39, 2.842]]}}, "structure_relaxed_by_dft": {"cubic_cell_side_angstrom": 13.946, "positions_angstrom": {"Ga": [[13.098, 5.271, 4.572], [1.474, 8.177, 12.992], [1.118, 8.776, 7.834], [1.187, 2.677, 6.295], [9.689, 1.023, 9.962], [5.517, 11.844, 6.433]], "Ge": [[3.951, 7.409, 13.431], [11.696, 9.83, 9.237], [8.259, 0.527, 6.085], [1.903, 12.898, 7.171], [3.256, 12.14, 9.142], [3.575, 8.828, 10.753], [3.238, 12.851, 11.503], [5.506, 6.139, 11.84], [4.209, 12.938, 0.904], [10.859, 12.368, 7.503], [1.035, 10.628, 1.34], [4.459, 7.534, 8.806], [4.555, 0.838, 12.007], [7.465, 7.151, 2.472], [1.77, 6.751, 1.968], [10.748, 2.91, 5.021], [7.272, 11.053, 2.953], [7.689, 8.559, 13.405], [9.245, 5.44, 5.509], [9.831, 11.478, 11.951], [1.641, 1.595, 10.18], [2.617, 8.145, 4.98], [7.564, 2.729, 12.185], [0.579, 4.832, 12.962], [12.582, 2.534, 1.251], [6.303, 4.475, 4.343], [12.177, 3.697, 9.998], [0.756, 12.021, 4.969], [12.549, 1.037, 4.52], [9.792, 13.649, 1.506], [11.328, 7.441, 7.078], [4.725, 1.748, 6.004], [11.253, 2.8, 13.115], [11.124, 10.389, 0.935], [6.215, 8.112, 5.526]], "Se": [[0.678, 0.885, 8.044], [1.47, 5.67, 4.052], [13.024, 10.61, 2.6], [1.042, 13.827, 11.719], [7.442, 7.444, 11.329], [6.243, 13.171, 2.148], [6.581, 8.034, 7.818], [9.067, 12.628, 9.998], [6.863, 0.454, 12.055], [7.207, 4.52, 6.484], [10.257, 1.024, 7.523], [10.178, 9.532, 7.38], [3.366, 3.392, 6.995], [10.776, 9.352, 11.375], [4.915, 6.504, 4.284], [8.888, 1.461, 4.022], [7.867, 4.697, 2.619], [4.17, 11.314, 13.07], [1.838, 10.199, 9.649], [8.459, 8.084, 4.763], [11.303, 12.67, 13.398], [11.588, 4.123, 2.862], [9.339, 7.573, 0.826], [4.868, 5.356, 9.713], [5.9, 4.137, 13.114], [0.816, 3.016, 0.727], [2.589, 6.921, 7.347], [13.027, 7.766, 8.86], [1.772, 7.086, 10.928], [0.518, 9.563, 5.672], [13.306, 4.16, 6.682], [7.868, 10.94, 13.175], [2.609, 9.025, 2.262], [0.582, 10.389, 12.999], [6.514, 1.296, 7.515], [5.461, 11.488, 8.774], [9.108, 2.688, 0.071], [10.024, 5.722, 7.889], [12.326, 0.301, 2.131], [12.311, 12.713, 5.391], [4.836, 10.036, 4.93], [8.565, 3.161, 10.113], [5.646, 8.724, 0.706], [0.995, 1.416, 4.291], [5.172, 2.441, 3.794], [11.82, 1.361, 11.197], [3.49, 5.498, 0.965], [13.831, 6.978, 0.586], [11.896, 7.338, 4.793], [3.961, 2.143, 10.121], [3.793, 13.483, 5.572], [11.934, 4.944, 12.316], [12.783, 11.91, 9.069], [3.954, 1.32, 0.302], [0.742, 3.743, 10.248], [2.073, 12.685, 1.996], [7.79, 12.126, 5.634], [9.821, 11.53, 2.82]]}}, "run_times": ["melt and quench on a learned NEP in LAMMPS, and an anneal on PET-MAD-S 1.6, 6 runs (96 to 101 atoms): 868 to 971 s each on 4 vCPUs (Intel Xeon).", "r²SCAN+rVV10 relaxation in VASP, 6 runs (96 to 101 atoms): 441 to 1,536 s each on 16 vCPUs (AMD EPYC, Intel Xeon).", "r²SCAN response to a field in VASP, 4 runs (96 to 101 atoms): 1,133 to 2,380 s each on 16 vCPUs (AMD EPYC, Intel Xeon).", "r²SCAN+rVV10 force constants in VASP, 4 runs (96 to 101 atoms): 408 to 703 s each on 16 vCPUs (AMD EPYC, Intel Xeon).", "r²SCAN+rVV10 elastic constants in VASP, 6 runs (96 to 101 atoms): 659 to 1,231 s each on 16 vCPUs (AMD EPYC, Intel Xeon).", "HSE06 levels in VASP, 4 runs (96 to 101 atoms): 119 to 208 s each on 16 vCPUs (AMD EPYC, Intel Xeon).", "r²SCAN optical spectrum in VASP, 4 runs (96 to 101 atoms): 327 to 1,011 s each on 16 vCPUs (AMD EPYC, Intel Xeon)."]}